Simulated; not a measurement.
{"formula": "Ag5BiSe4", "space_group": "C2/m", "property": "Bader charges", "method": {"name": "r²SCAN, with Bader's analysis of the density", "program": "our DFT code", "known_error": "In our tests on over 100 crystals, our DFT code's and VASP's mean charges of an element differed by 0.01 e in the median, and by about 0.3 e at most, in perchlorates, where our DFT code's match a calculation with all the electrons."}, "notes": ["Sites are numbered by element in the order of the structure's list, and are given only where an element's atoms differ by 0.05 e or more.", "A Bader charge is not an oxidation state: in a salt it's usually smaller, and in an alloy it also counts how the atoms share the space.", "Our own script averages the atoms' charges, and gives any maximum of the density on a bond between two like atoms of a non-metal or metalloid to those atoms.", "The values leave out spin–orbit coupling.", "The remaining notes are on the crystal's structure and ground state.", "r²SCAN puts Cu's and Ag's filled d levels too high, so such a compound's gap is typically 0.6 to 1.1 eV too narrow, and can close."], "caution": "The crystal's structure or ground state is in some doubt; see the notes after the results.", "values": {"mean_charges_e": {"Ag": 0.31, "Bi": 1.14, "Se": -0.67}, "charges_of_unlike_sites_e": {"Ag1": 0.39, "Ag2": 0.31, "Ag3": 0.27}, "mean_basin_volumes_Å3": {"Ag": 20.2, "Bi": 23.0, "Se": 26.6}}, "structure": {"cell": {"a": 17.006, "b": 4.129, "c": 6.738, "beta": 103.32}, "sites": [["Ag", "2a", 0, 0, 0], ["Ag", "4i", 0.2994, 0, 0.8286], ["Ag", "4i", 0.3055, 0, 0.3998], ["Bi", "2c", 0, 0, 0.5], ["Se", "4i", 0.1494, 0, 0.8349], ["Se", "4i", 0.4367, 0, 0.7331]], "relaxed_in": "r²SCAN", "starting_structure": "a calculated one from the Alexandria database"}, "ground_state": {"method": "r²SCAN", "program": "our DFT code", "energy_above_hull_meV_per_atom": 68, "magnetic_order": "none"}, "notes_on_the_results": {"notes": ["The remaining notes are on the crystal's structure and ground state.", "The crystal's relaxation moved far from the starting structure."]}, "run_times": {"this_property": ["Our DFT code, r²SCAN single point with Bader charges (10 atoms, 200 k-points): 28 s on 4 vCPUs (AMD EPYC)."]}}